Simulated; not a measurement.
{"formula": "ZnGeN2", "space_group": "I-42d", "property": "quasiparticle band gap", "method": {"name": "G₀W₀ from r²SCAN with the DFT code's correction for the incomplete basis and the self-energy's off-diagonal terms, without phonons or spin–orbit coupling, but for the values that name the coupling", "program": "The DFT code, with the basis correction and the off-diagonal terms from", "known_error": "In our tests on 8 compounds of Zn, G₀W₀ from r²SCAN with the basis correction and the self-energy's diagonal alone missed 4 measured band gaps by 0.3 eV on average (by 11% in the median) and by 0.6 at worst, and was too wide in 3 and too narrow in 1. It lay from 0.13 eV below to 1.20 eV above the 4 measured optical gaps, which excitons can lower, and differed from them by 18% in the median. Spin–orbit coupling was included in those tests. This record also has the off-diagonal terms, which usually narrow the gaps of Zn's oxides. With them and with spin–orbit coupling, in 3 compounds of Zn, G₀W₀ from r²SCAN missed 3 measured band gaps by 0.2 eV on average (by 9% in the median) and by 0.3 at worst, and was too wide in 2 and too narrow in 1."}, "notes": ["For the gap with spin–orbit coupling, each band edge is moved as the coupling moves it in r²SCAN.", "Excitons absorb light below this gap: by some tens of meV in a covalent semiconductor, by up to several tenths of an eV in an oxide, and by 1 to 4 eV where molecular ions or separate groups, such as NO₂⁻ or VO₄³⁻, hold them."], "values": {"band_gap_eV": 3.35, "gap_type": "direct", "valence_top_at": "Γ", "conduction_bottom_at": "Γ", "least_direct_gap_eV": 3.35, "numerical_error_eV": 0.25, "quasiparticle_weight_at_valence_top": 0.78, "quasiparticle_weight_at_conduction_bottom": 0.82, "gap_between_the_same_states_in_r²SCAN_eV": 2.04, "gap_between_the_same_states_with_bare_exchange_eV": 10.3, "band_gap_with_spin_orbit_eV": 3.35, "least_direct_gap_with_spin_orbit_eV": 3.35}, "measured": ["Measured on ZnGeN2 (Pna21): band gap 3.2 eV.", "Measured on ZnGeN2 (Pna21): band gap 3.4 eV (direct).", "Measured on ZnGeN2 (orthorhombic, Pna21): band gap 3.3 eV.", "Measured on ZnGeN2 (Pna21): band gap 3.42 eV (powder)."], "structure": {"cell": {"a": 4.552, "c": 8.742}, "sites": [["Zn", "4a", 0, 0, 0], ["Ge", "4b", 0, 0, 0.5], ["N", "8d", 0.2823, 0.25, 0.125]], "relaxed_in": "r²SCAN", "starting_structure": "a calculated one from the Alexandria database"}, "ground_state": {"method": "r²SCAN", "program": "dft", "energy_above_hull_meV_per_atom": 6, "band_gap_eV": 2.04, "magnetic_order": "none"}, "notes_on_the_results": {"notes": ["On 75 k-points, with the screening and the empty bands cut off at 100 eV, G₀W₀'s gap is an unconverged 3.10 eV between the two states that form the edges with the basis correction, but before the bands mix. Extrapolating the mesh, from 27 and 75 points, changes that by +0.03 eV. The DFT code's own correction for the incomplete basis, taken from two further runs on that finer mesh, one without it and one with it and with the program's own choice of bands and screening cutoff, changes it by +0.29 eV. The self-energy's off-diagonal terms, which let the bands mix, are from one more run on that mesh, and change the gap by −0.06 eV. The numerical error is about ±0.25 eV, mostly from the basis. The basis's share of that error isn't measured for this crystal, but is taken as 40% of the correction, and at least 0.25 eV. That of the mixing isn't estimated, and is left out.", "Where r²SCAN mixes Zn's filled 3d levels into the valence top, the off-diagonal terms can undo part of that and raise the top, though no second code has checked by how much.", "The weights Z, the gaps between the same states and any remark on the bands' order are for the states before they mix.", "The compact d levels of Zn converge very slowly with the basis in GW, so where they form a band edge, the gap rests on the DFT code's correction for that basis, and may be off by a few tenths of an eV. Its accuracy isn't established for Zn, where the error may be larger.", "Spin–orbit coupling changes r²SCAN's gap by under 0.02 eV.", "The quasiparticle equation is linearised, but for the off-diagonal terms' effect, which is the difference between its roots with and without them. The weights Z are from the runs without the basis correction.", "The DFT code gives the quasiparticle levels and their correction for the basis, and our own scripts extrapolate them in k-points and interpolate them onto a denser mesh of k-points.", "The remaining notes are on the crystal's structure and ground state.", "The crystal lies 6 meV per atom above another structure of this formula, a measured one (COD 1528213) in space group Pna2_1."]}, "run_times": {"this_property": ["G₀W₀@r²SCAN quasiparticle energies with their ground state, 2 runs (8 atoms, 242 bands, 100 eV screening cutoff): 8 s (3×3×3 k-mesh) and 19 s (75 k-points) on 4 vCPUs (Intel Xeon).", "r²SCAN single point with band energies (8 atoms, 5×5×5 k-mesh, bands at 10 k-points): 5 s on 4 vCPUs (Intel Xeon).", "G₀W₀@r²SCAN quasiparticle energies without the basis correction, with their ground state (8 atoms, 75 k-points, 242 bands, 100 eV screening cutoff): 45 s on 4 vCPUs (Intel Xeon).", "G₀W₀@r²SCAN quasiparticle energies with the basis correction, with their ground state (8 atoms, 75 k-points, 175 bands, 101 eV screening cutoff): 82 s on 4 vCPUs (Intel Xeon).", "G₀W₀@r²SCAN quasiparticle energies with the basis correction and off-diagonal terms, with their ground state (8 atoms, 75 k-points, 175 bands, 101 eV screening cutoff): 45 s on 4 vCPUs (Intel Xeon).", "r²SCAN+SOC single point with band energies (8 atoms, 5×5×5 k-mesh, with a search for the band edges over many further k-points): 6 s on 16 vCPUs (AMD EPYC).", "Together these used 15 vCPU-minutes."]}}